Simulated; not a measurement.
{"formula": "BaMgRhSi", "space_group": "P4/nmm", "property": "electric field gradients and quadrupole couplings", "method": {"name": "r²SCAN", "program": "dft", "known_error": "In our tests on 74 crystals, 83 quadrupole couplings of various elements lay typically 10% from the measured ones, and within 25% four times in five, though small ones can be far off."}, "notes": ["The gradients are for atoms at rest. Vzz is the tensor's principal value of largest size. A coupling is the size of eQVzz/h, for the isotope's tabulated quadrupole moment Q (Stone, IAEA, INDC(NDS)-0833, 2021)."], "caution": "Some of these results are doubtful; see the notes after them.", "structure": {"origin_choice": 2, "cell": {"a": 4.113, "c": 12.957}, "sites": [["Ba", "2c", 0.25, 0.25, 0.272], ["Mg", "2a", 0.75, 0.25, 0], ["Rh", "2b", 0.75, 0.25, 0.5], ["Si", "2c", 0.25, 0.25, 0.5911]], "relaxed_in": "r²SCAN", "starting_structure": "a calculated one from the Alexandria database"}, "values": {"sites": {"Ba": {"Vzz_1e21_V_per_m2": -12.5, "asymmetry": 0.0, "isotope": "137Ba", "quadrupole_coupling_size_MHz": 71.1, "highest_NQR_line_MHz": 35.6}, "Mg": {"Vzz_1e21_V_per_m2": 0.45, "asymmetry": 0.0, "Vzz_axis": "along c", "isotope": "25Mg", "quadrupole_coupling_size_MHz": 2.18, "highest_NQR_line_MHz": 0.653}, "Rh": {"Vzz_1e21_V_per_m2": 1.97, "asymmetry": 0.0}, "Si": {"Vzz_1e21_V_per_m2": -0.5, "asymmetry": 0.0}}}, "ground_state": {"method": "r²SCAN", "program": "dft", "energy_above_hull_meV_per_atom": 93, "magnetic_order": "none"}, "notes_on_the_results": {"notes": ["At Ba, Rh and Si, a coarser mesh of k-points may change the gradient by up to a quarter, or by 0.04 × 10²¹ V/m² where it is small."]}, "run_times": {"this_property": ["r²SCAN single point with electric field gradients (8 atoms, 1,800 k-points): 20 s on 16 vCPUs (Intel Xeon).", "r²SCAN single point with electric field gradients (8 atoms, 864 k-points): 34 s on 4 vCPUs (Intel Xeon).", "Together these used 7.6 vCPU-minutes."]}}